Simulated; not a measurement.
{"property": "how strain changes a hop's barrier", "host": "bcc Nb", "formula": "Nb", "defect": "Ag on a site of Nb paired with a vacancy of Nb", "symbol": "Ag_Nb–v_Nb", "method": "Plane-wave PAW DFT, in a supercell of 128 sites with 4×4×4 k-points, Methfessel–Paxton smearing of 0.2 eV and the defect's own symmetry, at 0 K and without vibrations, dispersion or spin–orbit coupling. The starts are the lowest form and the highest saddle of the lowest path for long-range travel that a search with elastic bands had found in r²SCAN, without strain and with an older build. That path keeps the vacancy within 4.7 Å of the guest. PBEsol relaxed the atoms to 0.005 eV/Å without strain, and to 0.01 at each strain of the series. The saddle, to twice those forces, came from a minimum-mode search on 2×2×2 k-points that tested its curvature and order once but not its ends, and was mostly followed by relaxations across that mode and our own Newton steps along it. r²SCAN and RPBE each moved the atoms again, without strain. Each method has its own lattice and elastic constants, and its cutoff's middle is 390 eV in PBEsol, 450 eV in r²SCAN and 390 eV in RPBE. Each relaxed cell was searched for lower electronic states of that symmetry. A strained one starts from the unstrained structure and magnetic order, so another form may come lower under strain. Dipoles come from the stress less the perfect supercell's, averaged over the defect's own symmetry.", "known_error": "This kind missed its check against measurements. The main methods missed five measured migration volumes, all small and four of them in metals, by 93% of their mean size on average, and one in its sign. PBEsol came within 15% on average of ten activation volumes of diffusion in Cu, Ag, Au and Al, but those are mostly the vacancy's formation. Five interstitials' anisotropies at rest in bcc metals came within 4% on average, though four were measured only as one range. No compound or saddle's anisotropy was checked. The k-mesh suits the barrier and the migration volume, in which its error mostly cancels, but is coarse for each state's own relaxation volume and dipole. ", "definitions": "Strain and stress are positive in tension. The conventional cell's a lies along x and its b in the plane of x and y, and tensors are listed as xx, yy, zz, yz, xz and xy. The elastic dipole is minus the formation energy's slope in the strain, with the atoms' chemical potentials fixed. The relaxation volume is that energy's slope in the pressure, where 1 Å³ is 6.24 meV/GPa. It's the crystal's change of volume at a fixed number of sites. An atom's listed neighbours are only its nearest, and may leave out bonds that are over about a tenth longer. So these volumes and the series leave out the new site that a vacancy's atom may take elsewhere, which its formation volume and enthalpy would include. The barrier is the saddle's energy over the lowest form's, which needn't lie beside it, and leaves out the defect's formation. The migration dipole is the saddle's less the mean over the lowest form's orientations, and a positive migration volume means that pressure raises the barrier. Under biaxial strain the crystal is a film on the named plane with a free face, and under uniaxial stress a bar along the named direction with free sides, both by linear elasticity. Slopes are for the printed orientation under each equivalent plane or direction. The series takes at each sign the one that lowers the energy most, as if the defect could turn, and does so for the form and the saddle separately, so it gives the easiest copy of this hop, which needn't be enough for long-range travel. The barrier's slopes hold only while a strain splits the lowest form's orientations by less than kT.", "notes": ["PBEsol's C44 for niobium is about half the measured one.", "Another form lay within 0.15 eV of the lowest, and could fall below it under strain."], "host_crystal": {"space_group": "Im-3m", "a_b_c_Å": {"PBEsol": [3.271, 3.271, 3.271], "r²SCAN": [3.303, 3.303, 3.303], "RPBE": [3.329, 3.329, 3.329]}, "volume_per_atom_Å3": {"PBEsol": 17.51, "r²SCAN": 18.02, "RPBE": 18.45}, "bulk_modulus_GPa": {"PBEsol": 182, "r²SCAN": 175, "RPBE": 163}, "elastic_constants_in_PBEsol_GPa": {"C11": 265, "C12": 141, "C44": 15}}, "lowest_form": {"structure_in_PBEsol": {"point_group_within_0.04_Å": "4mm", "in_words": "One Ag has 8 Nb at 2.86 to 2.87 Å and 1 Nb at 3.18 Å, and lies on a site of Nb, which in the perfect crystal has 8 neighbours at a mean 2.83 Å. A site of Nb, which in the perfect crystal has 8 neighbours at a mean 2.83 Å, is empty, with 8 Nb at 2.72 to 2.73 Å from its middle.", "nearest_atoms_Å": ["Ag -1.67 0.00 0.00", "Nb 0.13 1.58 -1.58", "Nb 0.13 1.58 1.58", "Nb 0.13 -1.58 -1.58", "Nb 0.13 -1.58 1.58", "Nb 3.25 1.57 -1.57", "Nb 3.25 1.57 1.57", "Nb 3.25 -1.57 -1.57", "Nb 3.25 -1.57 1.57", "Nb -3.26 -1.68 -1.68", "Nb -3.26 -1.68 1.68", "Nb -3.26 1.68 -1.68", "Nb -3.26 1.68 1.68", "Nb -4.85 0.00 0.00"]}, "Bader_charges_and_volumes_in_PBEsol": "Ag -1.09 e and 20.3 Å³", "elastic_dipole_eV": {"PBEsol": [-8.0, -10.6, -10.6, 0.0, 0.0, 0.0], "r²SCAN": [-7.7, -10.1, -10.1, 0.0, 0.0, 0.0], "RPBE": [-6.5, -8.7, -8.7, 0.0, 0.0, 0.0]}, "relaxation_volume_Å3": {"PBEsol": -8.6, "r²SCAN": -8.5, "RPBE": -7.8}}, "saddle": {"structure_in_PBEsol": {"point_group_within_0.04_Å": "-3m", "in_words": "One Ag lies between the sites, with 6 Nb at 2.84 Å. A site of Nb, which in the perfect crystal has 8 neighbours at a mean 2.83 Å, is empty, with 1 Nb at 2.51 Å, 3 Nb at 2.75 to 2.76 Å and 3 Nb at 2.94 Å from its middle. A site of Nb, which in the perfect crystal has 8 neighbours at a mean 2.83 Å, is empty, with 1 Nb at 2.51 Å, 3 Nb at 2.75 to 2.76 Å and 3 Nb at 2.93 to 2.94 Å from its middle. The host's other largest moves are Nb by 0.33 Å and Nb by 0.33 Å.", "nearest_atoms_Å": ["Ag 0.00 0.00 0.00", "Nb -2.27 -2.27 2.27", "Nb 2.27 2.27 -2.27", "Nb -2.34 -2.34 -0.91", "Nb 2.34 -0.91 -2.34", "Nb 2.34 2.34 0.91", "Nb 0.91 -2.34 2.34", "Nb -0.91 2.34 -2.34", "Nb -2.34 0.91 2.34", "Nb 2.58 -0.84 0.84", "Nb -2.58 0.84 -0.84", "Nb -0.84 2.58 0.84", "Nb -0.84 -0.84 -2.58", "Nb 0.84 0.84 2.58", "Nb 0.84 -2.58 -0.84"]}, "Bader_charges_and_volumes_in_PBEsol": "Ag -0.75 e and 21.7 Å³", "elastic_dipole_eV": {"PBEsol": [-8.6, -8.6, -8.6, 2.5, 2.5, -2.5], "r²SCAN": [-8.2, -8.2, -8.2, 3.2, 3.2, -3.2], "RPBE": [-6.7, -6.7, -6.7, 2.9, 2.9, -2.9]}, "relaxation_volume_Å3": {"PBEsol": -7.6, "r²SCAN": -7.5, "RPBE": -6.6}}, "hop": {"largest_moves_between_its_ends": "Ag by (1.6, 1.6, -1.6) Å", "barrier_eV": {"PBEsol": 0.66, "r²SCAN": 0.65, "RPBE": 0.61}, "migration_dipole_eV": {"PBEsol": [1.1, 1.1, 1.1, 2.5, 2.5, -2.5], "r²SCAN": [1.1, 1.1, 1.1, 3.2, 3.2, -3.2], "RPBE": [1.2, 1.2, 1.2, 2.9, 2.9, -2.9]}, "migration_volume_Å3": {"PBEsol": 1.0, "r²SCAN": 1.0, "RPBE": 1.2}, "slopes_of_the_barrier": {"meV_per_%_of_biaxial_strain": {"(1 1 0), (1 0 -1), (0 1 -1)": {"PBEsol": -68, "r²SCAN": -86, "RPBE": -78}, "(1 -1 0), (1 0 1), (0 1 1)": {"PBEsol": 57, "r²SCAN": 76, "RPBE": 65}}, "meV_per_%_of_strain_under_uniaxial_stress": {"[1 0 0], [0 1 0], [0 0 1]": {"PBEsol": -3, "r²SCAN": -3, "RPBE": -4}}}, "classical_rates_with_an_assumed_prefactor_of_1e13_per_s": {"at_400_°C": {"log10_of_hops_per_s": {"PBEsol": 8.0, "r²SCAN": 8.1, "RPBE": 8.4}, "factor_at_1_GPa_of_pressure": {"PBEsol": 0.9, "r²SCAN": 0.9, "RPBE": 0.88}, "range_of_the_methods_in_decades": 0.4}}}, "agreement_of_the_methods": "Each of the defect's volumes and slopes has 3 methods. Of the 5 that aren't close to zero, they agree on every sign, and their range is a median 18% of the largest size.", "series_in_PBEsol": {"hydrostatic_pressure": {"volume_change_%": [-1.5, 0.0, 1.5], "pressure_GPa": [2.82, 0.0, -2.65], "lowest_form": {"mean_distance_from_Ag_to_its_9_nearest_Nb_Å": [2.883, 2.902, 2.921], "mean_distance_from_an_empty_site_of_Nb_to_its_neighbours_Å": [2.7, 2.72, 2.743]}, "saddle": {"mean_distance_from_Ag_to_its_6_nearest_Nb_Å": [2.824, 2.843, 2.864], "mean_distance_from_an_empty_site_of_Nb_to_its_neighbours_less_any_that_has_left_its_site_Å": [2.777, 2.797, 2.819]}, "barrier_eV": [0.681, 0.664, 0.647]}, "biaxial_strain_on_(1 1 0)_unless_another_is_named": {"strain_%": [-2.0, -1.0, 0.0, 1.0, 2.0], "stress_GPa": [-2.98, -1.47, 0.0, 1.09, 1.8], "volume_change_per_unit_strain": 0.49, "lowest_form": {"plane": ["(1 1 0)", "(1 1 0)", null, "(0 1 -1)", "(0 1 -1)"], "mean_distance_from_Ag_to_its_9_nearest_Nb_Å": [2.889, 2.896, 2.902, 2.91, 2.918], "mean_distance_from_an_empty_site_of_Nb_to_its_neighbours_Å": [2.702, 2.712, 2.72, 2.726, 2.731]}, "saddle": {"plane": ["(1 -1 0)", "(1 -1 0)", null, "(1 1 0)", "(1 1 0)"], "mean_distance_from_Ag_to_its_6_nearest_Nb_Å": [2.837, 2.841, 2.843, 2.852, 2.854], "mean_distance_from_an_empty_site_of_Nb_to_its_neighbours_less_any_that_has_left_its_site_Å": [2.784, 2.791, 2.797, 2.805, 2.81]}, "barrier_eV": [0.568, 0.612, 0.664, 0.618, 0.605]}, "uniaxial_stress_along_[1 0 0]_unless_another_is_named": {"strain_%": [-1.0, 0.0, 1.0], "stress_GPa": [-1.64, 0.0, 1.69], "volume_change_per_unit_strain": 0.3, "lowest_form": {"direction": ["[0 1 0]", null, "[1 0 0]"], "mean_distance_from_Ag_to_its_9_nearest_Nb_Å": [2.899, 2.902, 2.908], "mean_distance_from_an_empty_site_of_Nb_to_its_neighbours_Å": [2.716, 2.72, 2.723]}, "saddle": {"mean_distance_from_Ag_to_its_6_nearest_Nb_Å": [2.839, 2.843, 2.847], "mean_distance_from_an_empty_site_of_Nb_to_its_neighbours_less_any_that_has_left_its_site_Å": [2.793, 2.797, 2.801]}, "barrier_eV": [0.668, 0.664, 0.671]}}, "run_times": ["PBEsol relaxation and search for lower states of the perfect supercell, in the DFT code (128 atoms): 72 s on 32 vCPUs (AMD EPYC).", "PBEsol relaxation and search for lower states, in the DFT code (127 atoms): 364 s on 32 vCPUs (Intel Xeon).", "PBEsol relaxations and searches for lower states under strain of the perfect supercell, in the DFT code, 6 runs (128 atoms): 153 to 750 s each on 32 vCPUs (AMD EPYC, AMD EPYC 9755, Intel Xeon).", "PBEsol relaxations and searches for lower states under strain, in the DFT code, 3 runs (127 atoms): 807 to 3,474 s each on 32 vCPUs (AMD EPYC 9755, Intel Xeon).", "PBEsol saddle search, in the DFT code (127 atoms): 493 s on 32 vCPUs (AMD EPYC).", "PBEsol saddle search and search for lower states, in the DFT code (127 atoms): 2,937 s on 32 vCPUs (Intel Xeon).", "PBEsol saddle searches and searches for lower states under strain, in the DFT code, 3 runs (127 atoms): 719 to 2,657 s each on 32 vCPUs (Intel Xeon).", "r²SCAN relaxation and search for lower states of the perfect supercell, in the DFT code (128 atoms): 108 s on 32 vCPUs (Intel Xeon).", "r²SCAN relaxation and search for lower states, in the DFT code (127 atoms): 777 s on 32 vCPUs (AMD EPYC).", "r²SCAN saddle search and search for lower states, in the DFT code (127 atoms): 1,706 s on 32 vCPUs (Intel Xeon).", "RPBE relaxation and search for lower states of the perfect supercell, in the DFT code (128 atoms): 79 s on 32 vCPUs (AMD EPYC).", "RPBE relaxation and search for lower states, in the DFT code (127 atoms): 333 s on 32 vCPUs (AMD EPYC).", "RPBE saddle search and search for lower states, in the DFT code (127 atoms): 230 s on 32 vCPUs (AMD EPYC)."]}